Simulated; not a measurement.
{"formula": "Sr10CuRu4O20", "space_group": "I4/m", "property": "magnetic ground state among collinear orders", "method": {"name": "r²SCAN+U (U = 3 eV on Cu)", "program": "dft", "known_error": "It can choose the wrong order, or give one to a crystal that really has none, and on three antiferromagnets of divalent Cu in our tests, r²SCAN with a U made the strongest coupling 1.3 to 1.9 times the measured one. Its competing phases and elements may have used any of our builds. Put on one zero, their energies agreed within 0.13 meV per atom in nine of ten, but about one magnetic run in fifty ended in another state."}, "notes": ["The moments are spins alone, and a site's is that within a sphere whose radius is about 0.4 of its atom's shortest bond. That holds only a third to three quarters of a 4d or 5d ion's spin.", "A label such as O1 counts that element's sites, in the structure's order.", "Where Cu is beyond divalent, the gap and the moments can be false: r²SCAN with a U gave both to LaCuO₃, whose films are paramagnetic metals (Wang et al., arXiv:2504.07369, 2025)."], "caution": "Some of these results are doubtful; see the notes after them.", "values": {"magnetic_order": "ferrimagnetic", "kind_of_order_is_decided_in_this_method": false, "net_moment_μB_per_formula_unit": 1.0, "magnetisation_T": 0.024, "site_moments_μB": {"Cu": 0.69, "Ru": [1.18, -1.18], "O1": [0.19, -0.19], "O2": 0.1, "O3": [0.2, -0.2], "O4": [0.06, -0.06], "O5": [0.04, -0.04]}, "list_of_orders": [{"order": "parallel spins", "energy_meV_per_magnetic_atom": 0}, {"order": "spins opposed in 1/3 of the Ru–Ru pairs at 3.93 Å, half of the Cu–Ru pairs at 3.95 Å and half at 6.83 Å", "energy_meV_per_magnetic_atom": 3.6}, {"order": "spins opposed in none of the Ru–Ru pairs at 3.93 Å, none of the Cu–Ru pairs at 3.95 Å and all at 6.83 Å", "energy_meV_per_magnetic_atom": 5.0}, {"order": "Cu opposed to Ru (spins opposed in none of the Ru–Ru pairs at 3.93 Å, all of the Cu–Ru pairs at 3.95 Å and all at 6.83 Å)", "energy_meV_per_magnetic_atom": 11.5}, {"order": "the ground state's order (spins opposed in 2/3 of the Ru–Ru pairs at 3.93 Å, half of the Cu–Ru pairs at 3.95 Å and half at 6.83 Å)", "energy_meV_per_magnetic_atom": 16.2}, {"order": "spins opposed in all of the Ru–Ru pairs at 3.93 Å, all of the Cu–Ru pairs at 3.95 Å and half at 6.83 Å", "energy_meV_per_magnetic_atom": 79}]}, "structure": {"cell": {"a": 8.732, "c": 12.611}, "sites": [["Sr", "4e", 0, 0, 0.352], ["Sr", "16i", 0.0974, 0.2931, 0.1451], ["Cu", "2a", 0, 0, 0], ["Ru", "8h", 0.2, 0.5987, 0], ["O", "4c", 0, 0.5, 0], ["O", "4e", 0, 0, 0.1599], ["O", "8h", 0.103, 0.7886, 0], ["O", "8h", 0.3007, 0.3985, 0], ["O", "16i", 0.0993, 0.2969, 0.3387]], "relaxed_in": "r²SCAN+U (U = 3 eV on Cu)", "starting_structure": "a calculated one from the Materials Project"}, "ground_state": {"method": "r²SCAN+U", "program": "dft", "energy_above_hull_meV_per_atom": 0}, "notes_on_the_results": {"notes": ["By their coarse meshes of k-points, the list's energies can be several meV off.", "The magnetic order is undecided, since the runs disagree on how the lowest states rank. One of them has a net moment of 9.0 μB per formula unit, and the values are for another. Spins are opposed in 2/3 of the Ru–Ru pairs at 3.90 Å and in half of the Cu–Ru pairs at 3.92 Å. The pairs that O bridges at over 140° are Ru–O–Ru at 3.90 Å (180°), 2/3 opposed; and Cu–O–Ru at 3.92 Å (179°), half opposed.", "No state is clearly lower than this one, of those found from 13 collinear starts. The list's distances and energies, per Cu or Ru atom, are from rougher runs with fewer k-points, on the structure relaxed from parallel spins. With the two compared states relaxed and with the full k-points, this state lies 19.2 meV per Cu or Ru atom below parallel spins. The list leaves out further states, from +14.0 up. In the list, the states at 0, +3.6, +5.0, +11.5 and +79 are metals.", "In its magnetic order, a distortion strains the crystal by up to 0.2% and shifts atoms by up to 0.01 Å, which is averaged out in the structure that is given. Before that averaging, Cu has 6 O (2 at 2.02, 2 at 2.04 and 2 at 2.07 Å).", "The electrons with a U may settle in several states, and this is the lowest that a search found in this cell.", "The crystal has moments on Ru, which has no U, and in our tests on such compounds the gap in r²SCAN+U was typically a third of HSE06's.", "The ground state leaves out spin–orbit coupling, which is strong on Ru, and can change or remove the moments, and with them the order and any gap."]}}